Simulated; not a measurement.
{"formula": "La2Rh4As3P", "space_group": "P-4m2", "property": "magnetic moments under pressure", "method": {"name": "r²SCAN, from cells of slightly less and more volume with the shape and atoms relaxed, at 0 K", "program": "dft", "known_error": "In our tests of r²SCAN on three strongly magnetic metals, the net moment's fall with pressure was within 12% of the measured one in two of them, but three times too small in YFe₂, and in 29 crystals whose d ln m/d ln V was 1 or more, another meta-GGA found no magnetic order in half, and typically differed by a factor of two in the rest."}, "caution": "The crystal's structure or ground state is in some doubt; see the notes after the results.", "values": {"log_moment_slope_with_log_volume": 6.78, "hydrostatic_bulk_modulus_GPa": 142}, "structure": {"cell": {"a": 4.318, "c": 9.783}, "sites": [["La", "2g", 0, 0.5, 0.2594], ["Rh", "1a", 0, 0, 0], ["Rh", "1b", 0.5, 0.5, 0], ["Rh", "2g", 0, 0.5, 0.6074], ["As", "1c", 0.5, 0.5, 0.5], ["As", "2g", 0, 0.5, 0.8634], ["P", "1d", 0, 0, 0.5]], "relaxed_in": "r²SCAN", "starting_structure": "a calculated one from the Alexandria database"}, "ground_state": {"method": "r²SCAN", "program": "dft", "energy_above_hull_meV_per_atom": 43, "magnetic_order": "antiferromagnetic", "kind_of_order_is_decided_in_this_method": false}, "notes_on_the_results": {"notes": ["With 2% less and more volume (steps of 0.02 in ln V), and the shape and atoms relaxed, in the same magnetic order, the pressure changes by +2.96 and −2.70 GPa, which is a bulk modulus of 142 GPa. Each 1% of volume changes a by 0.38% and c by 0.24%.", "The integral of the spin density's size, which is 0.08 μB per atom, changes by −15.19% when squeezed and by +11.93% when stretched, so d ln m/d ln V is 6.78.", "The remaining notes are on the crystal's structure and ground state.", "The magnetic order is undecided, since the lowest states are too close to rank with confidence. DFT often gives a metal weak moments that the real one lacks, so this one's may not be real."]}, "run_times": {"this_property": ["r²SCAN relaxation in a fixed cell, 7 runs (20 atoms, 256 k-points, spin-polarised): from 80 s to 4.3 min (both of those: 3 steps) on 16 vCPUs, summing to 16 min."]}}